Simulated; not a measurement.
{"property": "core-level binding energies and their shifts (XPS)", "surface": "amorphous SiO₂ with 4.1 Si–CH₃ per nm²", "species": "Hf(MeCp)2Me(OMe) (methoxo(methyl)bis(methylcyclopentadienyl)hafnium), adsorbed whole. No atom of it is within bonding distance of the surface, and it has no ordinary hydrogen bond.", "structure_from": "r²SCAN+rVV10 in our DFT code relaxed it, after a search with a learned potential. It's the lowest structure found in which the adsorbate stays whole, and its reactions, which may lead lower, weren't searched for. In that functional it lies at -0.80 eV from the clean slab and the free adsorbate.", "series": ["Core levels after adsorption of compounds of Hf on amorphous SiO₂ with 4.1 Si–CH₃ per nm², changing the ligands", "Core levels after adsorption of Hf(MeCp)2Me(OMe) on the metals, nitrides and oxides that meet in selective deposition, changing the surface", "Core levels after adsorption of Hf(MeCp)2Me(OMe) on amorphous SiO₂, changing how the surface is ended"], "slab": "The slab was cut from a glass that the learned potential PET-MAD-S 1.6 quenched from the melt, and that r²SCAN+rVV10 relaxed to zero stress. Its lower part is held, and the cut bonds there are capped with H or OH. That potential chose which silanols to condense, and annealed the top, and r²SCAN+rVV10 then chose among several forms. CH₃ took the place of every silanol's OH, and one Si bears two. Here its cell has 55 O, 29 Si, 44 H, 20 C and Hf in all, on 1.45 nm², which makes 0.69 of the added species per nm². This is one patch of 1.5 nm² of one glass, whose sites differ from each other and from other patches'. It has strained small rings, and hollows about 5 Å deep. Its CH₃ are crowded, so taking one off can also release strain.", "definition": "A binding energy is the energy that takes one electron out of that atom's core shell, with the other electrons relaxed and the nuclei held, as in the main line of an X-ray photoelectron spectrum (XPS). It counts from the clean face's vacuum level, with the substrate's own lines held where they are on the clean face, as spectra are aligned in practice. A measured spectrum counts from the sample's Fermi level, and so lies several eV lower, so it's the distances between the lines here, the substrate's included, that compare with one. A shift is this line less the other, so that a positive one is a higher binding energy. Its initial-state part is the change in the depth of the shell's Kohn–Sham level without a hole, and its final-state part is the rest, which is negative where the hole is better screened. Satellites, multiplets and vibrations are left out.", "method": "Plane-wave PAW DFT in VASP 6.6.1, in r²SCAN, HSE06 and PBEsol, all on that one structure, with a cutoff of 450 eV, real-space projectors, Gaussian smearing of 0.05 eV, the Γ point, and the Coulomb kernel cut off across the vacuum. The PAW files are O, Si_GW, H, C and Hf_sv_GW. Each energy is the difference of two self-consistent total energies, with and without the hole (ΔSCF). The hole is spherical and has no spin, and the rest of the core is frozen. The runs have no spin. The electron leaves the slab. Our own classical correction turns the thin slab, with a hole in every cell, into a thick solid with one hole. It treats the hole as a charge in a layered dielectric (after Komsa and Pasquarello, Phys. Rev. Lett. 110, 095505, 2013), whose permittivity is the slab's own answer to a field in r²SCAN. With a hole the bands' fillings are held, with few or no empty bands, so VASP's warnings of too few bands and of their order are expected. The energy is minimised until a step gains under 3 meV, or for at most 16 steps (twice, if those still gain over 30), in PBEsol from the ground state's orbitals, and then in each other functional from the last one's. That aims at the state which grows out of the ground state, though where the hole pulls an empty level down, electrons can drift into it. Charges are Bader's, from critic2, and count the hole's own. They're only a rough guide to a shift, since a hole makes its atom's basin swell, and the border between two atoms of one element moves easily. So a species' gain of Bader electrons overstates what the hole draws from the slab, most of all where its atom is bonded to the surface. A bond here is a distance within about 0.4 Å of the sum of two covalent radii.", "scale": "The calculation gives only differences, so each functional is made to match one measured line of each element, which no shift depends on: Hf 4f7/2 at 14.2 eV from the Fermi level in hafnium (as given by the X-Ray Data Booklet), with HSE06 made to match r²SCAN on HfCl4 gas instead; O 1s at 539.9 eV in H2O gas (as given by Ozaki et al., 2016); C 1s at 290.84 eV in CH4 gas (as given by Wang and Chong, 2025); Si 2p3/2 at 107.1 eV in SiH4 gas (our estimate from the 107.3 eV that Ozaki et al., 2016 give for Si 2p, which we take for the doublet's centre). ", "known_errors": "Our lab check was on OH, water and small molecules on oxides, half of them on TiO₂. r²SCAN missed 14 measured shifts between two lines of one element in one sample by 0.30 eV on average, or 11% of their mean size (HSE06 by 0.31 eV and PBEsol by 0.29 eV), and by 1.1 at most, and had the right sign in 14 of the 14 of 0.2 eV or more. It missed 4 distances between lines of unlike elements by 0.34 eV on average, or 0.16% (HSE06 by 0.26 eV and PBEsol by 0.53 eV), and by 0.5 at most. That met our own marks. It had no case like this one, with such a species on this sort of substrate, so these values' errors may be larger. A transition metal's own line in a compound is less sure: r²SCAN missed 6 measured shifts of Ti, Cr, Fe and Co between gases by 0.45 eV on average, or 18% (HSE06 by 0.30 eV). The scale of Hf is set in a metallic crystal, and carries over to other materials less well. On such scales r²SCAN's binding energies of gases were off from measurements by -0.1 to +0.1 eV for Sn, -1.2 to -0.3 eV for Ti, -1.1 to -0.3 eV for Cr, +0.3 to +0.4 eV for Fe and +0.2 to +0.9 eV for Co (at most 0.3%), and no other element was tested. A distance between such a line and another element's has that error too, and shifts between like compounds should be surer. On the molecules by which we chose the PAW files, r²SCAN's shifts differed on average from those of all-electron PySCF, whose whole core relaxes, by 0.04 eV for Hf (2%; 3 molecules; 0.25 eV in the final-state part alone), 0.03 eV for O (2%; 8 molecules; 0.05 eV in the final-state part alone), 0.05 eV for C (1%; 10 molecules; 0.03 eV in the final-state part alone) and 0.18 eV for Si (7%; 6 molecules; 0.11 eV in the final-state part alone). In tests on a few insulators and semiconductors, a line moved by 0.03 eV on average and 0.16 at most with the holes twice as far apart, at the same coverage (21 holes, in PBEsol); by 0.03 eV on average and 0.10 at most with a thicker slab (9 holes, in PBEsol); by 0.01 eV on average and 0.08 at most with a finer k-mesh (15 holes, in PBEsol); by 0.03 eV on average and 0.13 at most with a cutoff of 600 eV and exact projectors (9 holes, in r²SCAN). Between our thin slabs of one compound, the distance of the substrate's own lines from each other varies by up to about 0.4 eV (0.7 in SrTiO₃). No shift of a surface species from a free molecule was checked against measurements, and such a one also has the error of the face's vacuum level. The lines are for this coverage, and include the field of the species in the other cells. In three PBEsol tests outside metals, a quarter of the coverage moved a line by 0.14 to 0.37 eV, or 14 to 27% of the species' change to the vacuum level. A line also depends on its structure: bonds 0.02 Å shorter moved one molecule's Hf 4f by 0.22 eV.", "substrate": {"about": "Its own lines are of a hole on one atom near the clean slab's middle, which is only 5 Å under its outermost atoms, moved by their initial-state shifts to the mean of that element's atoms there.", "binding_energy_eV": {"Si 2p3/2": {"r²SCAN": 108.09, "HSE06": 108.1, "PBEsol": 107.83}, "O 1s": {"r²SCAN": 537.34, "HSE06": 537.28, "PBEsol": 537.31}}, "standard_deviation_of_those_atoms'_levels_in_r²SCAN_eV": {"Si": 0.22, "O": 0.18}, "electronic_permittivity_in_the_slab's_middle_in_r²SCAN": 2.3, "change_of_the_vacuum_level_from_the_clean_face's_in_r²SCAN_eV": 0.2}, "lines": [{"line": "Hf 4f7/2", "atom": "Hf1", "which_is": "Hf in Hf(MeCp)2Me(OMe) (which has no bond to the surface), bonded to O and 11 C", "atoms_like_it_with_itself": 1, "bond_lengths_ang": {"O": [1.93], "C": "2.26 to 2.61"}, "height_over_the_clean_face's_outermost_heavy_atom_ang": 2.1, "binding_energy_eV": {"r²SCAN": 20.08, "HSE06": 19.95, "PBEsol": 19.81}, "shifts": [{"from": "free Hf(MeCp)2Me(OMe)'s Hf bonded to O and 11 C", "eV": {"r²SCAN": -0.75, "HSE06": -0.74, "PBEsol": -0.8}, "initial-state_part_in_r²SCAN_eV": -0.19, "final-state_part_in_r²SCAN_eV": -0.56}], "in_r²SCAN": {"bader_charge_without_and_with_the_hole_e": [2.21, 2.13], "species'_gain_of_bader_electrons_with_the_hole": 0.04, "correction_for_the_hole's_images_already_included_eV": 2.58}}, {"line": "O 1s", "atom": "O2", "which_is": "O in Hf(MeCp)2Me(OMe) (which has no bond to the surface), bonded to C and Hf", "atoms_like_it_with_itself": 1, "bond_lengths_ang": {"C": [1.39], "Hf": [1.93]}, "height_over_the_clean_face's_outermost_heavy_atom_ang": 0.2, "binding_energy_eV": {"r²SCAN": 535.5, "HSE06": 535.41, "PBEsol": 535.63}, "shifts": [{"from": "the substrate's own line", "eV": {"r²SCAN": -1.84, "HSE06": -1.87, "PBEsol": -1.68}, "initial-state_part_in_r²SCAN_eV": -1.12, "final-state_part_in_r²SCAN_eV": -0.72}, {"from": "free Hf(MeCp)2Me(OMe)'s O bonded to C and Hf", "eV": {"r²SCAN": -0.94, "HSE06": -0.94, "PBEsol": -0.99}, "initial-state_part_in_r²SCAN_eV": -0.2, "final-state_part_in_r²SCAN_eV": -0.74}], "in_r²SCAN": {"bader_charge_without_and_with_the_hole_e": [-1.22, -0.71], "species'_gain_of_bader_electrons_with_the_hole": 0.04, "correction_for_the_hole's_images_already_included_eV": 2.49}}, {"line": "C 1s", "atom": "C3", "which_is": "C in Hf(MeCp)2Me(OMe) (which has no bond to the surface), bonded to 3 H and O", "atoms_like_it_with_itself": 1, "bond_lengths_ang": {"H": [1.1, 1.1, 1.1], "O": [1.39]}, "height_over_the_clean_face's_outermost_heavy_atom_ang": -1.1, "binding_energy_eV": {"r²SCAN": 290.46, "HSE06": 290.45, "PBEsol": 290.38}, "shifts": [{"from": "free Hf(MeCp)2Me(OMe)'s C bonded to 3 H and O", "eV": {"r²SCAN": -1.27, "HSE06": -1.26, "PBEsol": -1.33}, "initial-state_part_in_r²SCAN_eV": -0.38, "final-state_part_in_r²SCAN_eV": -0.89}], "in_r²SCAN": {"bader_charge_without_and_with_the_hole_e": [0.55, -0.53], "species'_gain_of_bader_electrons_with_the_hole": 0.04, "correction_for_the_hole's_images_already_included_eV": 2.41}}, {"line": "C 1s", "atom": "C4", "which_is": "C in Hf(MeCp)2Me(OMe) (which has no bond to the surface), bonded to H, 2 C and Hf", "atoms_like_it_with_itself": 8, "bond_lengths_ang": {"H": [1.08], "C": [1.41, 1.42], "Hf": [2.53]}, "height_over_the_clean_face's_outermost_heavy_atom_ang": 3.9, "binding_energy_eV": {"r²SCAN": 288.99, "HSE06": 289.07, "PBEsol": 289.02}, "shifts": [{"from": "free Hf(MeCp)2Me(OMe)'s C bonded to H, 2 C and Hf (the mean of 8 such atoms, at 289.80 eV in r²SCAN, which lie from 289.61 to 289.94)", "eV": {"r²SCAN": -0.82, "HSE06": -0.82, "PBEsol": -0.87}, "initial-state_part_in_r²SCAN_eV": -0.28, "final-state_part_in_r²SCAN_eV": -0.54}], "in_r²SCAN": {"bader_charge_without_and_with_the_hole_e": [-0.13, -1.29], "species'_gain_of_bader_electrons_with_the_hole": 0.04, "range_of_the_like_atoms'_initial-state_shifts_from_this_one_eV": [-0.07, 0.15], "correction_for_the_hole's_images_already_included_eV": 2.65}}, {"line": "C 1s", "atom": "C5", "which_is": "C in Hf(MeCp)2Me(OMe) (which has no bond to the surface), bonded to 3 C and Hf", "atoms_like_it_with_itself": 2, "bond_lengths_ang": {"C": [1.41, 1.42, 1.49], "Hf": [2.61]}, "height_over_the_clean_face's_outermost_heavy_atom_ang": 1.8, "binding_energy_eV": {"r²SCAN": 289.11, "HSE06": 289.21, "PBEsol": 289.19}, "shifts": [{"from": "free Hf(MeCp)2Me(OMe)'s C bonded to 3 C and Hf", "eV": {"r²SCAN": -0.89, "HSE06": -0.88, "PBEsol": -0.93}, "initial-state_part_in_r²SCAN_eV": -0.29, "final-state_part_in_r²SCAN_eV": -0.6}], "in_r²SCAN": {"bader_charge_without_and_with_the_hole_e": [-0.16, -1.25], "species'_gain_of_bader_electrons_with_the_hole": 0.04, "correction_for_the_hole's_images_already_included_eV": 2.58}}, {"line": "C 1s", "atom": "C6", "which_is": "C in Hf(MeCp)2Me(OMe) (which has no bond to the surface), bonded to 3 H and Hf", "atoms_like_it_with_itself": 1, "bond_lengths_ang": {"H": [1.09, 1.09, 1.1], "Hf": [2.26]}, "height_over_the_clean_face's_outermost_heavy_atom_ang": 2.5, "binding_energy_eV": {"r²SCAN": 287.43, "HSE06": 287.48, "PBEsol": 287.51}, "shifts": [{"from": "free Hf(MeCp)2Me(OMe)'s C bonded to 3 H and Hf", "eV": {"r²SCAN": -0.75, "HSE06": -0.74, "PBEsol": -0.8}, "initial-state_part_in_r²SCAN_eV": -0.16, "final-state_part_in_r²SCAN_eV": -0.59}], "in_r²SCAN": {"bader_charge_without_and_with_the_hole_e": [-0.41, -1.23], "species'_gain_of_bader_electrons_with_the_hole": 0.04, "correction_for_the_hole's_images_already_included_eV": 2.59}}, {"line": "C 1s", "atom": "C7", "which_is": "C in Hf(MeCp)2Me(OMe) (which has no bond to the surface), bonded to 3 H and C", "atoms_like_it_with_itself": 2, "bond_lengths_ang": {"H": [1.09, 1.09, 1.09], "C": [1.49]}, "height_over_the_clean_face's_outermost_heavy_atom_ang": 0.4, "binding_energy_eV": {"r²SCAN": 289.33, "HSE06": 289.35, "PBEsol": 289.28}, "shifts": [{"from": "free Hf(MeCp)2Me(OMe)'s C bonded to 3 H and C", "eV": {"r²SCAN": -1.17, "HSE06": -1.16, "PBEsol": -1.22}, "initial-state_part_in_r²SCAN_eV": -0.4, "final-state_part_in_r²SCAN_eV": -0.77}], "in_r²SCAN": {"bader_charge_without_and_with_the_hole_e": [-0.02, -1.12], "species'_gain_of_bader_electrons_with_the_hole": 0.04, "correction_for_the_hole's_images_already_included_eV": 2.48}}], "agreement_of_the_functionals": {"shifts_whose_sign_they_agree_on": 8, "shifts_whose_sign_they_disagree_on": 0, "their_mean_span": "0.07 eV, or 7% of the shifts' mean size"}, "clean_face's_top_atoms'_binding_energies_in_r²SCAN_eV": ["C bonded to 3 H and Si, 0.7 Å deep: 289.31", "O bonded to 2 Si, 1.6 Å deep: 537.11"], "structure": {"about": "In Å, with z along the outward normal. The atoms with lines are numbered, and the rest of the species and the slab's nearest atoms follow.", "cell_ang": [[12.048, 0.0, 0.0], [-0.184, 12.041, 0.0], [0.0, 0.0, 26.0]], "atoms": ["Hf1 0.00 0.00 0.00", "O2 -0.12 0.09 -1.93", "C3 -0.06 -0.44 -3.22", "C4 -0.15 1.82 1.75", "C5 0.37 2.55 -0.36", "C6 -2.21 -0.25 0.38", "C7 0.28 3.17 -1.72", "C 1.39 -2.06 -0.45", "C 0.11 -2.56 -0.14", "C -0.77 -3.36 -1.05", "C -0.16 -2.23 1.21", "C 0.95 -1.53 1.73", "C 1.91 -1.41 0.70", "H 1.87 -2.14 -1.42", "H -1.80 -3.34 -0.72", "H -0.44 -4.40 -1.08", "H -0.73 -2.99 -2.08", "H -1.07 -2.46 1.74", "H 1.04 -1.15 2.73", "H 2.87 -0.92 0.77", "C 1.53 1.99 0.22", "C -0.67 2.41 0.57", "C 1.22 1.58 1.55", "H 2.51 1.94 -0.24", "H 1.21 3.69 -1.97", "H -0.52 3.91 -1.75", "H 0.10 2.43 -2.50", "H -1.70 2.72 0.42", "H -0.72 1.60 2.65", "H 1.90 1.15 2.26", "H -2.76 0.55 -0.14", "H -2.58 -1.20 -0.01", "H -2.49 -0.19 1.43", "H 0.41 0.27 -3.91", "H -1.07 -0.65 -3.59", "H 0.52 -1.37 -3.25", "H -2.14 -9.45 -2.03", "H -2.89 -2.27 -2.75", "H 4.08 -0.94 -1.31", "O 2.99 -2.34 -3.64", "H -3.78 -9.72 -1.45", "H 2.86 0.08 -2.07", "H 4.18 3.02 -1.79", "H 3.11 2.41 -3.07", "H -4.10 -1.19 -2.08", "H 3.53 4.12 -3.01", "H -4.22 -2.93 -1.80", "H -3.12 -10.72 -2.74", "O -1.24 -1.07 -6.36", "O -0.75 -5.49 -3.71", "C 3.91 -0.25 -2.14", "C -3.15 -9.71 -2.34", "C 3.92 3.11 -2.85", "O -0.23 -3.40 -5.32", "H 4.55 0.61 -2.00", "C -3.95 -2.17 -2.54", "O -1.54 1.57 -5.89", "O 1.54 -4.39 -3.62", "O -1.06 -7.86 -4.79", "O -2.93 -7.06 -3.16"]}, "run_times": ["the ground state of a slab in VASP, in PBEsol and then r²SCAN and then HSE06, with its answer to a field (149 atoms): 1,277 s on 16 vCPUs (Intel Xeon).", "a core hole of a slab in VASP, in PBEsol and then r²SCAN and then HSE06, 7 runs (149 atoms): 781 to 1,055 s each on 16 vCPUs (Intel Xeon)."]}